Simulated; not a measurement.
{"series": "added HF (1/6 for each (1×1) cell), on H-ended (110) faces of the class: group IV", "what_changes": "the material, and with it the slab's cell and thickness", "about": "These values are gathered from the members' own records, and the series may have further members that aren't given here. A pair of members is compared in the methods that have both. The methods disagree on it if two put it in opposite orders, each by more than any stated margin, and it's otherwise too close to tell if one is within that margin. Signs are counted likewise. A percentage is null where the mean size is within the margin. Agreement between methods doesn't show that they're right.", "quantities": [{"quantity": "the mean energy of HF(g) → HF(surface, split or whole), in eV", "methods_and_checks": ["r²SCAN+rVV10, on the lowest structures that a search on learned potentials and DFT's relaxations found. A mean or a change counts from the starting surface. RPBE, rev-vdW-DF2 and HSE06 are single points on the r²SCAN+rVV10 structures and lattice, and of those only rev-vdW-DF2 has dispersion. The cell keeps the untreated lattice, so a modified layer can be strained. Energies have no zero-point, thermal or spin–orbit terms, and none is a barrier. Against measurements, r²SCAN+rVV10 overbound atoms on metals by a mean 12% of their bonds (28% for halogens), where RPBE erred by 5%, and its shifts of levels were off by 38%. Both missed our marks. No binding energy was checked on a semiconductor."], "members": [{"member": "Ge(110), with one H on each top Ge atom, at 0.7 per nm²", "note": "Back bonds broken in the cell: 1. Added atoms that lie beneath a neighbour: 0. Atoms other than H, N, O, S and halogens that lie over 1.2 Å from the starting places that they best match: 1 Ge (up to 1.4 Å). Still whole: 0 of the 1 HF. A whole HF that only dispersion holds didn't count, and would probably be lower.", "r²SCAN+rVV10": 0.13, "RPBE": 0.36, "rev-vdW-DF2": 0.17, "HSE06": 0.33}, {"member": "Si(110), with one H on each top Si atom, at 0.8 per nm²", "note": "Back bonds broken in the cell: 1. Added atoms that lie beneath a neighbour: 0. Atoms other than H, N, O, S and halogens that lie over 1.2 Å from the starting places that they best match: 1 Si (up to 1.4 Å). Still whole: 0 of the 1 HF.", "r²SCAN+rVV10": -0.72, "RPBE": -0.4, "rev-vdW-DF2": -0.66, "HSE06": -0.52}], "agreement": {"margin": 0.03, "all methods": {"on_each_member's_sign": {"agree": 2, "disagree": 0}, "on_each_pair's_order": {"agree": 1, "disagree": 0}}, "RPBE against r²SCAN+rVV10": {"on_each_member's_sign": {"agree": 2, "disagree": 0}, "on_each_pair's_order": {"agree": 1, "disagree": 0}, "mean_difference": 0.275, "mean_absolute_difference_as_percent_of_the_mean_size": 64.7, "mean_absolute_difference_in_changes_between_members_as_percent_of_their_mean_size": 10.6}, "rev-vdW-DF2 against r²SCAN+rVV10": {"on_each_member's_sign": {"agree": 2, "disagree": 0}, "on_each_pair's_order": {"agree": 1, "disagree": 0}, "mean_difference": 0.05, "mean_absolute_difference_as_percent_of_the_mean_size": 11.8, "mean_absolute_difference_in_changes_between_members_as_percent_of_their_mean_size": 2.4}, "HSE06 against r²SCAN+rVV10": {"on_each_member's_sign": {"agree": 2, "disagree": 0}, "on_each_pair's_order": {"agree": 1, "disagree": 0}, "mean_difference": 0.2, "mean_absolute_difference_as_percent_of_the_mean_size": 47.1, "mean_absolute_difference_in_changes_between_members_as_percent_of_their_mean_size": 0.0}}}, {"quantity": "the rise of the vacuum level over the slab's inside, in eV", "methods_and_checks": ["r²SCAN+rVV10, on the lowest structures that a search on learned potentials and DFT's relaxations found. A mean or a change counts from the starting surface. RPBE, rev-vdW-DF2 and HSE06 are single points on the r²SCAN+rVV10 structures and lattice, and of those only rev-vdW-DF2 has dispersion. The cell keeps the untreated lattice, so a modified layer can be strained. Energies have no zero-point, thermal or spin–orbit terms, and none is a barrier. Against measurements, r²SCAN+rVV10 overbound atoms on metals by a mean 12% of their bonds (28% for halogens), where RPBE erred by 5%, and its shifts of levels were off by 38%. Both missed our marks. No binding energy was checked on a semiconductor. A rebuilt layer's shift of levels depends on the structure that its search ended in, which all the methods share. In 76 such layers a second search moved it by a mean 22% (0.24 eV) in r²SCAN+rVV10, and by up to 2 eV, with a change of sign. It moved 78 plain overlayers' shifts by a mean 4%, and seven of those by 0.05 to 0.5 eV."], "members": [{"member": "Ge(110), with one H on each top Ge atom, at 0.7 per nm²", "RPBE": 0.41, "rev-vdW-DF2": 0.42, "HSE06": 0.45}, {"member": "Si(110), with one H on each top Si atom, at 0.8 per nm²", "r²SCAN+rVV10": 0.31, "RPBE": 0.29, "rev-vdW-DF2": 0.3, "HSE06": 0.32}]}]}